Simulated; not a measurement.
{"formula": "TiVWMn", "space_group": "F-43m", "property": "relaxed structure and formation energy", "method": {"name": "r²SCAN", "program": "dft", "known_error": "On magnetic metals in our tests, it missed measured formation enthalpies by 0.08 eV per atom and volumes by 2% on average. Its competing phases and elements may have used any of our builds. Put on one zero, their energies agreed within 0.13 meV per atom in nine of ten, but about one magnetic run in fifty ended in another state."}, "notes": ["A learned potential took the relaxation's first steps, and DFT finished it. No distortion of lower symmetry was looked for, except any that an order of spins or orbitals brings, so the crystal may be unstable against one.", "The values with spin–orbit coupling rest on a further run, with no atom moved and the spins started along c. All the others leave it out.", "The hull is built from a list of measured and predicted phases of these elements, in the same method. Most of those were relaxed by a learned potential and then loosely by DFT, which in a few left the potential's cell as it was.", "In our tests the cohesive energies of 22 transition metals missed by 0.4 eV per atom on average, and a compound carries its elements' errors in proportion.", "The states at the Fermi level are averaged over about 0.1 eV.", "Our list of phases has no other structure of this formula, so none was compared.", "r²SCAN can give a metal moments that are too large, or that the real one lacks, and can choose the wrong order."], "values": {"formation_energy_eV_per_atom": -0.012, "energy_above_hull_meV_per_atom": 126, "cohesive_energy_eV_per_atom": 5.15, "band_gap_eV": 0.0, "states_at_fermi_level_per_eV_per_atom": 0.67, "unenhanced_sommerfeld_coefficient_mJ_per_K2_per_mol_of_atoms": 1.58, "density_g_per_cm3": 10.02, "volume_Å3_per_atom": 13.99, "magnetic_order": "ferromagnetic", "kind_of_order_is_decided_in_this_method": true, "net_moment_μB_per_formula_unit": 1.77, "formation_energy_with_spin_orbit_eV_per_atom": -0.006, "band_gap_with_spin_orbit_eV": 0.0, "states_at_fermi_level_with_spin_orbit_per_eV_per_atom": 0.68, "dimensions_of_bonding": 3, "is_polar": false, "nearest_neighbours_Å": {"Ti–Mn": 2.63, "Ti–V": 2.63, "V–W": 2.63}, "neighbours": {"Ti": "4 V at 2.63 Å, 4 Mn at 2.63 Å and 6 W at 3.04 Å", "V": "4 Ti at 2.63 Å, 4 W at 2.63 Å and 6 Mn at 3.04 Å", "W": "4 V at 2.63 Å, 4 Mn at 2.63 Å and 6 Ti at 3.04 Å", "Mn": "4 Ti at 2.63 Å, 4 W at 2.63 Å and 6 V at 3.04 Å"}, "lowest_mixture_of_other_formulas": [{"formula": "VMn", "space_group": "Pm-3m", "share_of_atoms": 0.5, "formation_energy_eV_per_atom": -0.224, "structure_is_from": "the Materials Project"}, {"formula": "TiW4", "space_group": "R-3m", "share_of_atoms": 0.312, "formation_energy_eV_per_atom": -0.085, "structure_is_from": "our own calculations"}, {"formula": "Ti", "share_of_atoms": 0.188}], "energy_above_that_mixture_meV_per_atom": 126}, "structure": {"cell": {"a": 6.071}, "sites": [["Ti", "4a", 0, 0, 0], ["V", "4c", 0.25, 0.25, 0.25], ["W", "4b", 0.5, 0.5, 0.5], ["Mn", "4d", 0.75, 0.75, 0.75]], "relaxed_in": "r²SCAN", "before_relaxation": {"source": "a calculated one from the Alexandria database", "space_group": "F-43m", "cell": {"a": 6.067}, "sites": [["Ti", "4a", 0, 0, 0], ["V", "4c", 0.25, 0.25, 0.25], ["W", "4b", 0.5, 0.5, 0.5], ["Mn", "4d", 0.75, 0.75, 0.75]]}}, "notes_on_the_results": {"notes": ["The formation energy is relative to ω-Ti (lower in r²SCAN than its usual form), bcc V, bcc W and antiferromagnetic δ-Mn (lower in r²SCAN than its usual form)."]}, "run_times": {"relaxation_and_ground_state": ["The learned potential PET-OMat, first guess at the structure, which DFT may not use (4 atoms): 14 s on 4 vCPUs (AMD EPYC).", "r²SCAN single point, 4 runs (4 atoms, spin-polarised): from 15 s (6×6×6 k-mesh) to 1.7 min (864 k-points, light settings) on 4 vCPUs (Intel Xeon), summing to 2.6 min.", "r²SCAN relaxation, 2 runs (4 atoms, 9×9×9 k-mesh, spin-polarised): 15 s (5 steps) and 17 s (7 steps) on 4 vCPUs (Intel Xeon).", "r²SCAN relaxation, 5 runs (spin-polarised): from 6 s (4 atoms, 16×16×16 k-mesh, 4 steps) to 35 s (8 atoms, 768 k-points, 5 steps) on 16 vCPUs, summing to 88 s.", "r²SCAN single point, 14 runs: from 6 s (4 atoms, 9×9×9 k-mesh, light settings) to 60 s (8 atoms, 768 k-points, spin-polarised) on 4 vCPUs (Intel Xeon), summing to 7.1 min.", "r²SCAN single point, 2 runs (16 atoms, 256 k-points, spin-polarised, light settings): 24 to 26 s each on 16 vCPUs (Intel Xeon).", "r²SCAN single point with band energies (4 atoms, 16×16×16 k-mesh, bands at 132 k-points, spin-polarised): 30 s on 4 vCPUs (Intel Xeon).", "r²SCAN single point with density of states (4 atoms, 14×14×14 k-mesh, spin-polarised): 26 s on 4 vCPUs (Intel Xeon).", "r²SCAN+SOC single point with density of states (4 atoms, 14×14×14 k-mesh): 19 s on 16 vCPUs (AMD EPYC).", "Together these used 88 vCPU-minutes."]}}